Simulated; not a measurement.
{"formula": "Li4InAsO6", "space_group": "C2", "property": "point defect", "of": {"defect": "As on In's site"}, "method": {"name": "HSE06 supercell at one k-point, with the atoms held where r²SCAN left them after a search in PBEsol, and corrected for its size", "program": "VASP 6.6.1, with our DFT code for the band gap and the permittivities, and pydefect 0.10.1 for the correction"}, "notes": ["Charges from +2 to 0 were calculated, in a supercell of 96 atoms whose images lie 10.2 Å apart. There, at one mean-value k-point, away from Γ, VASP relaxed ten defect structures with PBEsol, and then, with r²SCAN, the best at each charge that the defect held. A relaxation stops, often at its first step in the second functional, once it is predicted to gain under 4 meV more in the first or 8 meV in the second, and that gain is counted. One that runs out of steps may have up to 50 meV left. The size correction (after Kumagai and Oba) uses a static permittivity of 12.1 to 18.3 by axis.", "Only the nearest neighbours are listed, so longer bonds may be left out.", "The remaining notes are on the crystal's structure and ground state.", "The gap in r²SCAN is typically 20 to 30% too narrow, by our tests."], "caution": "Some of these results are doubtful; see the notes after them.", "values": {"host_band_gap_eV": 4.89, "stable_charges": [2, 0], "further_charges_may_be_stable": true, "transition_levels": [{"charges": "+2/0", "above_valence_band_eV": 3.11, "below_conduction_band_eV": 1.78}]}, "structure": {"cell": {"a": 5.172, "b": 9.079, "c": 5.083, "beta": 109.05}, "sites": [["Li", "2a", 0, 0, 0], ["Li", "2a", 0, 0.2927, 0], ["Li", "2a", 0, 0.6666, 0], ["Li", "2b", 0, 0.819, 0.5], ["In", "2b", 0, 0.4836, 0.5], ["As", "2b", 0, 0.152, 0.5], ["O", "4c", 0.218, 0.0094, 0.729], ["O", "4c", 0.2222, 0.1524, 0.2791], ["O", "4c", 0.2166, 0.2977, 0.7289]], "relaxed_in": "r²SCAN", "starting_structure": "a calculated one from the Open Quantum Materials Database"}, "ground_state": {"method": "r²SCAN", "program": "our DFT code", "energy_above_hull_meV_per_atom": 89, "magnetic_order": "none"}, "notes_on_the_results": {"notes": ["VASP then ran HSE06 on three of the defect's structures and on the perfect cell, with the atoms held. Those are the states that were stable in r²SCAN or might become so, and the hybrid hasn't tested any other charge. The valence-band top is the perfect cell's highest level, moved by r²SCAN's step from its k-point to the true top, and the gap of 4.9 eV is HSE06's by our DFT code.", "As the Fermi level rises through the gap, the defect's charge goes from +2 to 0. (+2/0) lies 3.11 eV above the valence-band top and 1.78 eV below the conduction-band bottom. It takes more than one electron at once (negative U), and there the charge +1 lies 0.50 eV higher. No negative state was found to be stable in the gap.", "Counting from the valence-band top, the study from r²SCAN's energies, in the same gap, has (+2/0) at 3.05 eV.", "At a charge of +2, it has 6 O at 1.87 Å, where In had 6 O at 2.15 Å. At a charge of 0, it has 6 O at 2.04 to 2.27 Å, where In had 6 O at 2.15 Å.", "No run was made at a negative charge, since the search stops where PBEsol shows no level of the defect's own for more electrons, so such a state isn't ruled out.", "HSE06 often makes so wide a gap too narrow, by a few tenths of an eV or, in the widest, by over 2 eV, so levels may lie further from one edge or both than is given, and one just inside the true gap may be missed."], "on_the_method": {"known_error": "This sort of defect wasn't checked systematically, but donors' levels deeper than 0.1 eV were 0.3 eV from measured ones on average, and anion vacancies' 0.5 eV."}}, "run_times": {"this_property": ["Our DFT code, r²SCAN single point (12 atoms, 100 k-points): 17 s on 4 vCPUs (Intel Xeon).", "Our DFT code, HSE06 single point with band energies (12 atoms, 48 k-points, bands at 1 k-point): 2.2 min on 16 vCPUs (Intel Xeon).", "Our DFT code, r²SCAN single point with band energies (12 atoms, 192 k-points, bands at 4 k-points): 28 s on 4 vCPUs (Intel Xeon).", "Our DFT code, r²SCAN DFPT Γ-point phonons, permittivity and Born charges with their ground state (12 atoms, 100 k-points, further k-points of its own for the field's response): 37 s on 16 vCPUs (Intel Xeon).", "pydefect, finite-size charge corrections, 10 runs: 2 s each on 4 vCPUs, summing to 20 s.", "Its runs, timed or not, include those on the perfect crystal, and the semilocal search for the defect's structures."]}}